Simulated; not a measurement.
{"formula": "BaMnRhO6", "space_group": "P312", "property": "band gap", "method": {"name": "HSE06, without phonons or spin–orbit coupling", "program": "dft", "known_error": "In our tests on 44 magnetic insulators of 3d metals, HSE06 missed the measured gap, mostly an edge of absorption, by 0.7 eV on average, and was usually too wide."}, "notes": ["The least direct gap is taken within one spin.", "HSE06's band edges were sought on its k-mesh, at points where the ground state's bands lie at or near their edges, and where its own levels pointed to a narrower gap. So a place that symmetry doesn't fix is usually taken from those bands, and is only rough.", "Coordinates of k are in the reciprocal axes of the conventional cell.", "The remaining notes are on the crystal's structure and ground state.", "r²SCAN can choose the wrong magnetic order, or give one to a crystal that really has none."], "caution": "Some of these results are doubtful; see the notes after them.", "values": {"band_gap_eV": 1.02, "gap_type": "indirect", "valence_top_at": "near k = (0.67, −0.33, 0.1)", "conduction_bottom_at": "Γ", "least_direct_gap_eV": 1.24, "least_direct_gap_at": "Γ"}, "structure": {"cell": {"a": 5.087, "c": 5.715}, "sites": [["Ba", "1a", 0, 0, 0], ["Mn", "1d", "1/3", "2/3", 0.5], ["Rh", "1f", "2/3", "1/3", 0.5], ["O", "6l", 0.0072, 0.3888, 0.6843]], "relaxed_in": "r²SCAN", "starting_structure": "a calculated one from the Alexandria database"}, "ground_state": {"method": "r²SCAN", "program": "dft", "energy_above_hull_meV_per_atom": 92, "band_gap_eV": 0.07, "magnetic_order": "ferrimagnetic"}, "notes_on_the_results": {"notes": ["Both edges belong to the spin of the positive moments.", "HSE06 can hold up moments and open a false gap in a compound of a 4d or 5d metal that is really a metal, as many ruthenates and molybdates are.", "The remaining notes are on the crystal's structure and ground state.", "The ground state leaves out spin–orbit coupling, which is strong on Rh, and can change or remove the moments, and with them the order and any gap."]}, "run_times": {"this_property": ["HSE06 single point with band energies (9 atoms, 4×4×4 k-mesh, bands at 3 k-points, spin-polarised): 34 s on 16 vCPUs (AMD EPYC)."]}}